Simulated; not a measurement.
{"formula": "In2SnGeP4", "space_group": "Fmm2", "property": "band gap", "method": {"name": "HSE06, without phonons or spin–orbit coupling, but for the values that name the coupling", "program": "dft", "known_error": "In our tests HSE06 closed several narrow gaps, of up to 0.3 eV, and an optical one of 0.75 eV. A zero can also be false where the real crystal has a lower symmetry."}, "values": {"band_gap_eV": 0.0, "band_gap_with_spin_orbit_eV": 0.0}, "structure": {"cell": {"a": 7.966, "b": 9.394, "c": 10.306}, "sites": [["In", "8b", 0.25, 0.25, 0], ["Sn", "4a", 0, 0, 0.2194], ["Ge", "4a", 0, 0, 0.7479], ["P", "8c", 0, 0.2251, 0.6531], ["P", "8d", 0.2405, 0, 0.8825]], "relaxed_in": "r²SCAN", "starting_structure": "a calculated one from the Alexandria database"}, "ground_state": {"method": "r²SCAN", "program": "dft", "energy_above_hull_meV_per_atom": 108, "band_gap_eV": 0.0, "band_gap_with_spin_orbit_eV": 0.0, "magnetic_order": "none"}, "notes_on_the_results": {"notes": ["When HSE06 is made self-consistent with spin–orbit coupling, there is still no gap."]}, "run_times": {"this_property": ["HSE06 single point with band energies (8 atoms, 105 k-points, bands at 4 k-points): 23 s on 16 vCPUs (AMD EPYC).", "r²SCAN+SOC single point with band energies (8 atoms, 192 k-points, with a search for the band edges over many further k-points): 16 s on 16 vCPUs (AMD EPYC).", "HSE06+SOC single point with band energies (8 atoms, 105 k-points, bands at 2 k-points): 3.4 min on 16 vCPUs (AMD EPYC).", "Together these used 65 vCPU-minutes."]}}